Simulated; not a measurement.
{"formula": "Sr2AuAs", "space_group": "R-3m", "property": "band gap under pressure", "method": {"name": "r²SCAN+rVV10, from cells of slightly less and more volume with the shape and atoms relaxed, at 0 K", "program": "dft", "known_error": "In our tests of r²SCAN on nine mostly stiff crystals without moments, the gap's dE/d ln V was on average 1.0 eV from the measured one and its dE/dP 7 meV per GPa, though a soft crystal's error per GPa can be many times that."}, "notes": ["The slopes leave out spin–orbit coupling, which can change them.", "The remaining notes are on the crystal's structure and ground state.", "With spin–orbit coupling a gap in r²SCAN+rVV10 is usually too narrow, so it needn't be nearer the real one than the gap without."], "caution": "Some of these results are doubtful; see the notes after them.", "values": {"gap_slope_with_pressure_meV_per_GPa": -113, "gap_slope_with_log_volume_eV": 3.52, "least_direct_gap_slope_with_log_volume_eV": -0.88, "hydrostatic_bulk_modulus_GPa": 31.1}, "structure": {"cell": {"a": 4.623, "c": 20.52}, "sites": [["Sr", "6c", 0, 0, 0.2417], ["Au", "3a", 0, 0, 0], ["As", "3b", 0, 0, 0.5]], "relaxed_in": "r²SCAN+rVV10", "starting_structure": "a calculated one from the Alexandria database"}, "ground_state": {"method": "r²SCAN+rVV10", "program": "dft", "energy_above_hull_meV_per_atom": 107, "band_gap_eV": 0.37, "band_gap_with_spin_orbit_eV": 0.26, "magnetic_order": "none"}, "notes_on_the_results": {"notes": ["With 1% less and more volume (steps of 0.01 in ln V), and the shape and atoms relaxed, the pressure changes by +0.31 and −0.31 GPa, which is a bulk modulus of 31.1 GPa. Each 1% of volume changes a by 0.09% and c by 0.82%.", "The r²SCAN+rVV10 gap changes by −35 meV when squeezed and by +35 meV when stretched, so dE/d ln V is 3.52 eV and dE/dP is −113.0 meV per GPa.", "The least direct gap changes by +9 meV when squeezed and by −8 meV when stretched, so its dE/d ln V is −0.88 eV and its dE/dP is 28.4 meV per GPa.", "A slope of under 1 eV in the volume is within the method's error, so even its sign is unsure.", "The remaining notes are on the crystal's structure and ground state.", "Another structure of this formula, one from the Materials Project in space group Fm-3m, lies 70 meV per atom below the crystal.", "In r²SCAN+rVV10, a gap as narrow as this crystal's is often half the real one, or less."]}, "run_times": {"this_property": ["r²SCAN+rVV10 relaxation in a fixed cell, 7 runs (4 atoms, 320 k-points): from 6 s (1 step) to 19 s (3 steps) on 4 vCPUs (Intel Xeon), summing to 79 s.", "r²SCAN+rVV10 single point with band energies, 3 runs (4 atoms, 196 k-points, bands at 41 k-points): 7 to 8 s each on 4 vCPUs (Intel Xeon), summing to 22 s.", "Together these used 6.7 vCPU-minutes."]}}